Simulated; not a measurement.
{"formula": "Ag2TaNbO6", "space_group": "P2_12_12", "property": "Bader charges", "method": {"name": "r²SCAN, with Bader's analysis of the density", "program": "our DFT code", "known_error": "In our tests on over 100 crystals, our DFT code's and VASP's mean charges of an element differed by 0.01 e in the median, and by about 0.3 e at most, in perchlorates, where our DFT code's match a calculation with all the electrons."}, "notes": ["A Bader charge is not an oxidation state: in a salt it's usually smaller, and in an alloy it also counts how the atoms share the space.", "Our own script averages the atoms' charges, and gives any maximum of the density on a bond between two like atoms of a non-metal or metalloid to those atoms.", "The values leave out spin–orbit coupling.", "The remaining notes are on the crystal's structure and ground state.", "r²SCAN puts Cu's and Ag's filled d levels too high, so such a compound's gap is typically 0.8 to 1.5 eV too narrow, and can close."], "caution": "The crystal's structure or ground state is in some doubt; see the notes after the results.", "values": {"mean_charges_e": {"Ag": 0.72, "Ta": 3.03, "Nb": 2.9, "O": -1.23}, "mean_basin_volumes_Å3": {"Ag": 16.5, "Ta": 9.0, "Nb": 8.9, "O": 11.8}}, "structure": {"cell": {"a": 5.608, "b": 15.649, "c": 5.544}, "sites": [["Ag", "2a", 0, 0, 0.2442], ["Ag", "2b", 0, 0.5, 0.2453], ["Ag", "4c", 0.0201, 0.2503, 0.2418], ["Ta", "4c", 0.0198, 0.375, 0.746], ["Nb", "4c", 0.0206, 0.1251, 0.7461], ["O", "2a", 0, 0, 0.808], ["O", "2b", 0, 0.5, 0.8078], ["O", "4c", 0.0177, 0.7499, 0.6934], ["O", "4c", 0.2115, 0.3897, 0.4644], ["O", "4c", 0.2122, 0.1105, 0.4648], ["O", "4c", 0.2217, 0.6394, 0.0337], ["O", "4c", 0.2214, 0.8601, 0.0353]], "relaxed_in": "r²SCAN", "starting_structure": "a calculated one from the Alexandria database"}, "ground_state": {"method": "r²SCAN", "program": "our DFT code", "energy_above_hull_meV_per_atom": 10, "magnetic_order": "none"}, "notes_on_the_results": {"notes": ["The remaining notes are on the crystal's structure and ground state.", "Learned potentials relaxed some other structures of this formula and put them higher, and DFT didn't calculate them, so one may still be lower."]}, "run_times": {"this_property": ["Our DFT code, r²SCAN single point with Bader charges (40 atoms, 100 k-points): 75 s on 16 vCPUs (Intel Xeon)."]}}